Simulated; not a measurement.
{"formula": "Na4WO5", "space_group": "P-1", "property": "large polarons", "method": {"name": "r²SCAN, by Fröhlich's model and Feynman's solution of it, from the band masses, the Born charges and the vibrations at Γ", "program": "our DFT code", "known_error": "In our tests on six simple semiconductors and halides, the electrons' coupling lay within 20% of the value that follows from measurements in five (listed by Devreese, arXiv:cond-mat/0004497) and was half of it in CuCl (whose measured phonon we took from memory), and holes, edges of d or f bands and compounds of Pb, Bi or Po weren't tested."}, "notes": ["Spin–orbit coupling is left out. Where an edge is made of the levels of W, other than s levels, it can change that carrier's mass severalfold, and the other values change with the mass.", "Masses are in electron masses, at the polar phonons' energy from each band edge, and α is the Fröhlich coupling. The model leaves out short-range forces, which can trap a carrier whatever its α.", "Here k is in the reciprocal vectors of the cell that is given.", "The remaining notes are on the crystal's structure and ground state.", "In a wide-gap oxide of Ti, V, Nb, Ta, Mo or W, the gap in r²SCAN is typically 0 to 15% below the measured edge of absorption, by our tests."], "caution": "Some of these results are doubtful; see the notes after them.", "structure": {"cell": {"a": 5.635, "b": 5.657, "c": 8.425, "alpha": 101.3, "beta": 109.23, "gamma": 102.13}, "sites": [["Na", "1a", 0, 0, 0], ["Na", "1g", 0, 0.5, 0.5], ["Na", "2i", 0.1947, 0.4873, 0.9042], ["Na", "2i", 0.1977, 0.0019, 0.3974], ["Na", "2i", 0.378, 0.49, 0.2918], ["W", "2i", 0.3974, 0.9978, 0.793], ["O", "2i", 0.0642, 0.7796, 0.7585], ["O", "2i", 0.2402, 0.2107, 0.6841], ["O", "2i", 0.2602, 0.7864, 0.1563], ["O", "2i", 0.4076, 0.7802, 0.5995], ["O", "2i", 0.4222, 0.1923, 0.0363]], "relaxed_in": "r²SCAN", "starting_structure": "a calculated one from the Materials Project"}, "values": {"electron_frohlich_coupling": 7.87, "electron_polaron_binding_meV": null, "electron_polaron_mass_m_e": null, "hole_frohlich_coupling": 15.4, "hole_polaron_binding_meV": null, "hole_polaron_mass_m_e": null, "mean_longitudinal_polar_phonon_meV": 56}, "ground_state": {"method": "r²SCAN", "program": "our DFT code", "energy_above_hull_meV_per_atom": 0, "magnetic_order": "none"}, "notes_on_the_results": {"notes": ["ε∞ is 3.18 and ε₀ is 12.1, and 1/ε∞ − 1/ε₀, as a mean over directions, is 0.230. The longitudinal polar modes that screen most lie between 14 and 94 meV. One mean stands for them only roughly.", "Electrons, at a point near k = (0.3, 0.42, −0.17): the conductivity mass is 3.8, and α uses ⟨√m⟩² = 4.3. Summed over the polar modes, α is 7.87, and with a mean phonon of 56 meV the length √(ħ/2mω) is 4.0 Å. The polaron is bound by 531 meV, and its mass is 320. With the band's anisotropy, the coupling is taken to add to the polaron's mass as α = 9.52 would in a round band. By direction and band, the masses run from about 1.9 to 9.8 or more, so one mass stands for them only roughly. The polaron's binding and mass count as no value, since so strongly coupled a carrier may well trap itself and hop, which a large polaron's model doesn't describe.", "Holes, at a point near k = (0.32, −0.55, 0.21): the conductivity mass is 14, and α uses ⟨√m⟩² = 17. Summed over the polar modes, α is 15.44, and with a mean phonon of 57 meV the length √(ħ/2mω) is 2.0 Å. The polaron is bound by 1600 meV, and its mass is 35000. With the band's anisotropy, the coupling is taken to add to the polaron's mass as α = 19.57 would in a round band. By direction and band, the masses run from about 6.3 to 40 or more, so one mass stands for them only roughly. The polaron's binding and mass count as no value, since so strongly coupled a carrier may well trap itself and hop, which a large polaron's model doesn't describe.", "The remaining notes are on the crystal's structure and ground state.", "An estimate puts this formula's other structure higher. It rests on a stored DFT result in VASP's r²SCAN+rVV10, shifted by a fit to the scale of our DFT code's r²SCAN. Only the shift depends on a structure that a learned potential relaxed."]}, "run_times": {"this_property": ["Our DFT code, r²SCAN DFPT Γ-point phonons, permittivity and Born charges with their ground state (20 atoms, 48 k-points, further k-points of its own for the field's response): 28 s on 16 vCPUs (AMD EPYC).", "Our DFT code, r²SCAN single point with band energies, 2 runs (20 atoms, 48 k-points, bands at 393 k-points): 17 to 20 s each on 16 vCPUs (AMD EPYC).", "Our DFT code, r²SCAN single point with band energies, 2 runs (20 atoms, 48 k-points, bands at 1 k-point): 21 to 24 s each on 4 vCPUs (Intel Xeon).", "Together these used 20 vCPU-minutes."]}}